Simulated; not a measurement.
{"material": "amorphous SiO₂/largely crystalline HfO₂ with an oxide layer of 75% Pa and 25% B", "family": "dipole layers between amorphous silica and largely crystalline hafnia", "design": {"dopant": "B", "codopant": "Pa", "share": 75}, "added_cations_1e14_per_cm2": {"B": 1.81, "Pa": 5.44}, "method": "Learned potentials made this structure. NEP89 quenched the two films, and PET-MAD relaxed them, and then, with every mass set to 25 u, melted the middle of the stack at 5000 K, held it at 3200 K for 4.5 ps, cooled it to 1400 K in 9 ps and then to 100 K, and relaxed it. r²SCAN at 500 eV (PAW, Γ point, dipole correction) then relaxed it for up to 12 steps, towards 0.12 eV/Å. Atoms tagged 0 stayed where the potentials put them, and those tagged 2 moved as one body. The undoped stacks' and crystalline oxides' values were calculated beforehand in the DFT code, with the same PAW files. A threshold shift is the vacuum step of a blank, which is the same stack with a layer of HfO₂, less this stack's.", "check_against_measurements": "This method missed its check: for six elements, differences between mean shifts were 0.32 V off, where 0.25 was allowed and predicting no change gives 0.44. That supports a large change's direction, and not its size. The other quantities are unchecked. No measured shift was compared for B. No measured shift was compared for Pa.", "limits": "There is no silicon channel, gate metal or fixed charge, and the layer was put at the interface by hand. The potentials have no explicit long-range electrostatics. PET-MAD's energies favour large dipoles more than r²SCAN's do, so it probably exaggerates differences between layers. The slab's free faces can set its gap. The melt's height is fixed by an assumed volume for each oxide, which the added thickness mostly repeats.", "note": "This is one small glass. Its step scatters from glass to glass by 0.6 to 1.2 V, depending on the layer, so only the mean of many is a prediction. A state's shares are as the DFT code divides it among the atoms, and another division would give other shares.", "zero_of_the_shifts": "The blank only adds HfO₂ to HfO₂, which should shift nothing, yet its vacuum step lies 0.26 ± 0.05 V from that of the stack with no layer, for an unknown cause. So the zero of these shifts is unsure by about that much, and those from the blank were mostly more negative than the measured ones. This layer's mean shift is negative from the blank and positive from the stack with no layer, so the calculation doesn't show which way it moves a threshold.", "threshold_shift_of_all_cells_V": {"mean": -0.244, "standard_error": 0.064, "cells": 126, "mean_from_the_stack_with_no_layer": 0.022}, "r2SCAN": {"vacuum_step_hafnia_less_silica_eV": -1.538, "slab_gap_eV": 2.93, "highest_filled_state_shares": {"O": 0.91, "Si": 0.0, "Hf": 0.01, "Pa": 0.06, "B": 0.01}, "lowest_empty_state_shares": {"O": 0.12, "Si": 0.0, "Hf": 0.02, "Pa": 0.85, "B": 0.0}, "threshold_shift_V": 0.143, "largest_force_left_eV_per_angstrom": 0.301, "dopants": {"B": {"effective_coordination_number": 2.95, "oxygen_bond_angstrom": 1.378, "share_of_its_oxygens_on_Si": 0.33, "share_of_its_oxygens_on_Hf": 0.17}, "Pa": {"effective_coordination_number": 5.26, "oxygen_bond_angstrom": 2.176, "share_of_its_oxygens_on_Si": 0.08, "share_of_its_oxygens_on_Hf": 0.62}}, "Si_O_Si_bridges": 46, "oxygens_on_one_Si": 4, "O_O_bonds": 0}, "structure_from_the_learned_potentials": {"cell_angstrom": [10.5, 10.5, 30.0], "elements": "O O Si O Si O O O O O Si Si O O O O O O O Si O O Si O O O O O Si O O O O Si O Si O Si O O Si O O O Si O O O Si O Si Si Si Si Si O O O O O O O O O Si Si Si Si O Si O Si O O O Hf O O O O O O O Hf Hf O O O O O Hf Hf O O O O O O Hf Hf O O Hf O Hf O O Hf Hf O Hf Hf O O Hf O Hf O O Hf O O O O O O Hf O Hf O O Hf O O O Hf O Hf Hf O O Hf Hf O O Pa O O O O O O Pa O O O O B Pa Pa Pa O O B Pa O O O O O", "tags": "11101100100001111100010011001010101110101001101101000000001100000111111121221212111222211121221111211111122112211222122221212222112211121122211211111111111111111111111111", "positions_angstrom": [[2.358, 3.369, 12.028], [10.235, 4.768, 9.814], [2.119, 0.575, 9.744], [2.556, 7.418, 8.946], [1.425, 2.056, 12.045], [9.395, 8.719, 13.936], [2.048, 0.667, 8.119], [3.734, 3.728, 6.186], [1.583, 9.572, 10.065], [0.396, 8.59, 7.902], [4.088, 7.032, 8.596], [5.14, 9.681, 7.067], [4.251, 5.845, 7.508], [2.221, 0.776, 12.659], [4.467, 9.581, 12.121], [5.632, 4.557, 11.901], [0.175, 7.352, 10.193], [0.892, 5.561, 12.002], [7.866, 5.01, 7.797], [4.957, 4.532, 6.87], [5.914, 10.472, 8.268], [8.131, 0.009, 9.659], [1.022, 4.642, 8.76], [4.654, 8.32, 7.806], [6.581, 2.042, 10.864], [6.207, 8.834, 10.278], [7.579, 8.41, 8.097], [7.849, 2.363, 8.536], [9.019, 2.041, 12.5], [9.134, 9.117, 6.025], [0.057, 2.446, 12.912], [1.551, 3.405, 7.848], [7.368, 4.323, 10.144], [1.189, 8.236, 9.25], [4.57, 1.567, 13.178], [10.224, 5.982, 10.961], [7.137, 9.328, 12.601], [7.139, 3.821, 8.616], [3.434, 5.792, 12.016], [9.204, 5.132, 5.654], [2.246, 4.874, 11.468], [6.347, 9.361, 5.992], [3.873, 10.435, 6.394], [2.257, 4.857, 9.818], [5.847, 8.769, 11.85], [7.524, 7.031, 5.91], [5.592, 7.224, 12.227], [1.146, 1.662, 10.473], [2.306, 0.413, 6.536], [3.574, 0.824, 10.486], [7.704, 5.474, 6.248], [7.001, 9.549, 9.092], [0.225, 5.644, 6.041], [2.143, 3.384, 6.306], [7.676, 8.526, 6.472], [5.615, 3.677, 8.087], [6.231, 4.824, 5.842], [2.024, 1.841, 5.802], [4.86, 6.415, 9.891], [9.13, 1.884, 10.908], [0.423, 7.21, 5.585], [0.58, 5.734, 7.635], [1.295, 9.807, 5.87], [1.266, 4.502, 5.477], [0.193, 8.676, 6.31], [4.934, 5.983, 11.468], [6.831, 3.573, 11.483], [7.889, 1.564, 9.947], [8.903, 6.127, 11.917], [8.152, 9.744, 13.778], [9.32, 3.457, 18.346], [3.784, 0.559, 12.123], [9.167, 6.9, 22.689], [3.66, 9.959, 17.247], [7.418, 9.652, 24.462], [5.67, 8.364, 24.082], [5.49, 7.899, 19.811], [2.172, 4.38, 22.499], [2.24, 5.435, 18.868], [3.921, 1.97, 24.521], [5.392, 2.924, 18.294], [2.301, 2.93, 17.779], [7.586, 1.513, 16.783], [9.174, 3.121, 24.087], [0.419, 0.536, 22.988], [5.675, 4.372, 22.502], [0.423, 1.97, 24.516], [8.63, 0.774, 13.384], [3.929, 0.028, 20.717], [7.401, 0.347, 20.93], [9.168, 8.364, 24.081], [6.403, 6.035, 15.589], [3.915, 9.654, 24.456], [7.419, 7.212, 24.509], [3.947, 5.498, 20.861], [7.063, 7.18, 17.154], [2.535, 7.948, 19.758], [3.736, 6.846, 17.196], [7.419, 5.781, 22.982], [7.368, 3.148, 17.741], [9.349, 8.95, 16.716], [7.465, 5.648, 20.86], [5.784, 9.807, 20.3], [1.85, 0.572, 18.787], [2.0, 9.799, 20.316], [3.916, 7.214, 24.508], [3.919, 4.409, 24.454], [2.211, 4.09, 20.406], [9.212, 10.002, 20.351], [0.415, 9.655, 24.453], [3.918, 5.783, 22.982], [7.265, 6.847, 19.114], [9.383, 0.558, 18.67], [7.423, 1.968, 24.523], [3.92, 0.536, 22.994], [0.421, 4.411, 24.45], [3.97, 6.701, 19.148], [5.673, 9.622, 22.504], [2.17, 6.902, 22.684], [5.674, 3.118, 24.089], [2.172, 1.65, 22.7], [5.701, 5.442, 18.861], [5.669, 6.896, 22.692], [0.421, 0.444, 20.962], [2.167, 9.626, 22.498], [9.172, 4.375, 22.499], [2.172, 3.122, 24.085], [5.672, 1.647, 22.707], [0.381, 1.974, 18.347], [7.294, 9.833, 15.139], [9.17, 1.65, 22.703], [7.421, 0.533, 22.995], [0.496, 3.077, 20.13], [9.211, 6.1, 19.007], [4.294, 1.88, 15.657], [2.168, 8.366, 24.078], [0.134, 8.574, 20.068], [5.55, 4.019, 20.312], [0.418, 5.785, 22.977], [7.424, 4.408, 24.457], [9.163, 9.625, 22.502], [9.202, 4.392, 20.226], [0.649, 6.892, 19.129], [0.42, 7.215, 24.504], [7.827, 8.792, 19.395], [2.736, 4.988, 16.256], [9.743, 5.733, 14.183], [1.636, 3.807, 14.939], [7.409, 3.277, 19.931], [1.04, 7.638, 17.358], [5.884, 0.112, 18.472], [0.413, 5.248, 16.642], [0.155, 7.717, 15.461], [5.281, 7.63, 15.072], [3.831, 2.948, 20.364], [2.172, 6.672, 14.963], [1.551, 9.243, 15.18], [4.39, 1.133, 14.521], [10.052, 3.867, 15.4], [3.519, 8.525, 15.516], [7.67, 9.941, 17.204], [0.474, 5.566, 20.845], [7.947, 3.298, 12.694], [8.677, 6.018, 13.303], [3.915, 1.391, 17.802], [10.455, 2.143, 16.367], [4.743, 4.88, 15.68], [7.739, 4.436, 16.241], [7.469, 6.123, 13.891], [4.273, 10.283, 14.628]]}, "structure_after_r2SCAN": {"cell_angstrom": [10.5, 10.5, 30.0], "elements": "O O Si O Si O O O O O Si Si O O O O O O O Si O O Si O O O O O Si O O O O Si O Si O Si O O Si O O O Si O O O Si O Si Si Si Si Si O O O O O O O O O Si Si Si Si O Si O Si O O O Hf O O O O O O O Hf Hf O O O O O Hf Hf O O O O O O Hf Hf O O Hf O Hf O O Hf Hf O Hf Hf O O Hf O Hf O O Hf O O O O O O Hf O Hf O O Hf O O O Hf O Hf Hf O O Hf Hf O O Pa O O O O O O Pa O O O O B Pa Pa Pa O O B Pa O O O O O", "tags": "11101100100001111100010011001010101110101001101101000000001100000111111121221212111222211121221111211111122112211222122221212222112211121122211211111111111111111111111111", "positions_angstrom": [[2.473, 3.414, 11.997], [10.25, 4.746, 9.818], [2.158, 0.562, 9.738], [2.556, 7.418, 8.946], [1.52, 2.116, 12.017], [9.579, 8.768, 13.675], [2.048, 0.667, 8.119], [3.734, 3.728, 6.186], [1.596, 9.572, 10.069], [0.396, 8.59, 7.902], [4.088, 7.032, 8.596], [5.14, 9.681, 7.067], [4.251, 5.845, 7.508], [2.321, 0.858, 12.664], [4.548, 9.628, 12.171], [5.669, 4.568, 11.904], [0.179, 7.354, 10.175], [0.958, 5.583, 11.958], [7.866, 5.01, 7.797], [4.957, 4.532, 6.87], [5.914, 10.472, 8.268], [8.126, 0.008, 9.687], [1.022, 4.642, 8.76], [4.654, 8.32, 7.806], [6.632, 2.047, 10.888], [6.174, 8.841, 10.252], [7.579, 8.41, 8.097], [7.849, 2.363, 8.536], [9.133, 2.139, 12.401], [9.134, 9.117, 6.025], [0.152, 2.552, 12.838], [1.551, 3.405, 7.848], [7.371, 4.339, 10.134], [1.189, 8.236, 9.25], [4.682, 1.678, 13.091], [10.269, 5.977, 10.928], [7.22, 9.337, 12.505], [7.139, 3.821, 8.616], [3.486, 5.842, 11.957], [9.204, 5.132, 5.654], [2.314, 4.906, 11.422], [6.347, 9.361, 5.992], [3.873, 10.435, 6.394], [2.28, 4.873, 9.783], [5.89, 8.779, 11.832], [7.524, 7.031, 5.91], [5.666, 7.228, 12.184], [1.224, 1.684, 10.466], [2.306, 0.413, 6.536], [3.627, 0.795, 10.466], [7.704, 5.474, 6.248], [7.001, 9.549, 9.092], [0.225, 5.644, 6.041], [2.143, 3.384, 6.306], [7.676, 8.526, 6.472], [5.615, 3.677, 8.087], [6.231, 4.824, 5.842], [2.024, 1.841, 5.802], [4.905, 6.413, 9.86], [9.203, 1.978, 10.807], [0.423, 7.21, 5.585], [0.58, 5.734, 7.635], [1.295, 9.807, 5.87], [1.266, 4.502, 5.477], [0.193, 8.676, 6.31], [4.996, 5.993, 11.432], [6.872, 3.588, 11.484], [7.919, 1.573, 9.942], [8.973, 6.145, 11.89], [8.324, 9.785, 13.568], [9.807, 3.703, 17.956], [3.864, 0.603, 12.105], [9.677, 7.069, 22.331], [4.227, 10.045, 17.247], [7.928, 9.822, 24.104], [6.18, 8.533, 23.725], [5.977, 8.061, 19.559], [2.682, 4.549, 22.141], [2.775, 5.631, 18.45], [4.431, 2.139, 24.163], [5.829, 3.094, 18.051], [2.708, 3.149, 17.744], [8.152, 1.742, 16.431], [9.684, 3.29, 23.729], [0.929, 0.705, 22.63], [6.185, 4.541, 22.144], [0.933, 2.139, 24.158], [8.787, 0.798, 13.18], [4.421, 0.2, 20.3], [7.929, 0.522, 20.602], [9.678, 8.534, 23.723], [6.517, 6.368, 15.478], [4.425, 9.823, 24.099], [7.929, 7.382, 24.151], [4.432, 5.625, 20.501], [7.396, 7.535, 16.914], [3.016, 8.061, 19.423], [4.44, 6.906, 16.89], [7.929, 5.95, 22.625], [7.764, 3.279, 17.51], [9.791, 9.001, 16.447], [7.975, 5.839, 20.538], [6.316, 9.98, 19.972], [2.306, 0.712, 18.452], [2.492, 9.896, 19.969], [4.426, 7.384, 24.151], [4.429, 4.579, 24.097], [2.658, 4.248, 19.985], [9.73, 10.103, 20.044], [0.925, 9.824, 24.095], [4.428, 5.952, 22.625], [7.752, 7.038, 18.798], [9.802, 0.704, 18.365], [7.933, 2.137, 24.166], [4.43, 0.705, 22.637], [0.931, 4.58, 24.092], [4.502, 6.874, 18.873], [6.183, 9.792, 22.146], [2.68, 7.072, 22.327], [6.184, 3.287, 23.731], [2.682, 1.819, 22.343], [6.227, 5.599, 18.561], [6.179, 7.066, 22.334], [0.926, 0.586, 20.596], [2.677, 9.795, 22.141], [9.682, 4.544, 22.141], [2.682, 3.291, 23.727], [6.182, 1.816, 22.35], [0.807, 2.104, 18.123], [7.578, 9.924, 15.0], [9.68, 1.82, 22.345], [7.931, 0.702, 22.638], [0.894, 3.261, 19.865], [9.677, 6.34, 18.691], [4.495, 2.116, 15.58], [2.678, 8.536, 23.72], [0.63, 8.721, 19.6], [6.016, 4.162, 20.005], [0.928, 5.954, 22.619], [7.934, 4.578, 24.099], [9.673, 9.795, 22.144], [9.697, 4.646, 19.914], [1.168, 7.051, 18.548], [0.93, 7.384, 24.147], [8.27, 8.99, 19.096], [3.171, 5.095, 16.018], [9.913, 5.914, 14.139], [1.806, 4.11, 14.85], [7.916, 3.462, 19.632], [1.768, 8.094, 16.961], [6.44, 0.401, 18.208], [0.783, 5.716, 16.578], [0.511, 7.861, 15.073], [5.498, 7.916, 14.766], [4.289, 3.081, 20.064], [2.644, 6.788, 14.84], [1.843, 9.233, 14.579], [4.509, 1.33, 14.447], [10.302, 4.14, 15.526], [3.765, 8.708, 15.541], [8.184, 10.162, 16.951], [1.011, 5.761, 20.433], [8.033, 3.35, 12.65], [8.812, 6.139, 13.272], [4.32, 1.55, 17.723], [10.962, 2.32, 16.177], [5.084, 4.952, 15.334], [8.071, 4.693, 16.153], [7.622, 6.302, 13.851], [4.29, 10.505, 14.634]]}, "run_times": ["melt and quench of 2 cells with the learned potential PET-MAD, 64 runs (170 atoms): 2,174 to 5,826 s each on 4 vCPUs (AMD EPYC, Intel Xeon).", "r²SCAN relaxation, 128 runs (170 atoms): 224 to 2,794 s each on 16 vCPUs (AMD EPYC, Intel Xeon).", "HSE06 single point, 4 runs (170 atoms): 547 to 1,471 s each on 16 vCPUs (AMD EPYC, Intel Xeon)."]}